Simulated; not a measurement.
{"formula": "TaCuAu", "space_group": "P-6m2", "property": "orbital make-up of the electronic states", "method": {"name": "r²SCAN, with Löwdin's projections of the states", "program": "our DFT code", "known_error": "In our tests on 61 crystals, our DFT code and VASP agreed within 0.05 eV on a centre and 1 point on a share nine times in ten, but another choice of orbitals often changes a share by 10 to 60% of itself, and typically moves a centre by 0.1 eV, or by 0.3 for an early metal's d and 0.7 for a metal's p."}, "notes": ["Our DFT code projects the states on free atoms' orbitals, made orthogonal by Löwdin's method, and our own script averages over energy, so counts and shares are approximate.", "A shell's centre is the mean energy of the middle 80% of its filled states, over all its element's atoms, and its marks are the means around their 10% and 90% points. Its count includes its share of the bonds, so a formally empty shell has one too.", "Energies are from the Fermi level, and states are counted down to −12 eV, or −17 for Ta 5d. A shell may have gaps between its marks, so its centre is a mean and needn't be a level. Weight in a distant band can pull a mark far out, and the centre too.", "Densities of states are of both spins, and are converged to about 5%, except beside narrow peaks and in dips. Those at the Fermi level are averaged over about 0.1 eV, so beside a steep edge they take in its tail.", "The rest of the states lies in shells that aren't named, such as most elements' outer s, or in no orbital, as between the atoms. Most metals' empty p shells aren't projected on, so their neighbours' counts and shares take in part of that weight.", "These states are calculated without spin–orbit coupling, which would split Au 5d and Ta 5d."], "values": {"filled_shells": {"Ta 5d": {"electrons_per_atom": 4.2, "centre_eV": -2.81, "lower_mark_eV": -6.8, "upper_mark_eV": -0.7}, "Cu 3d": {"electrons_per_atom": 9.7, "centre_eV": -3.46, "lower_mark_eV": -4.9, "upper_mark_eV": -2.6}, "Au 5d": {"electrons_per_atom": 9.5, "centre_eV": -6.03, "lower_mark_eV": -7.3, "upper_mark_eV": -3.4}}, "states_at_the_fermi_level_per_eV_per_atom": 0.3, "mean_states_per_eV_per_atom_in_ranges_from_the_fermi_level": {"−1.5 to 0 eV": 0.46, "−0.3 to 0 eV": 0.28, "0 to 0.3 eV": 0.34, "0 to 1.5 eV": 0.71}, "shares_at_the_fermi_level_percent": {"Ta 5d": 67, "Cu 3d": 7, "Au 5d": 7, "the rest": 20}, "states_at_the_fermi_level_per_eV_per_atom_of_its_element": {"Ta 5d": 0.61, "Cu 3d": 0.064, "Au 5d": 0.061}}, "structure": {"cell": {"a": 4.434, "c": 2.706}, "sites": [["Ta", "1a", 0, 0, 0], ["Cu", "1d", "1/3", "2/3", 0.5], ["Au", "1f", "2/3", "1/3", 0.5]], "relaxed_in": "r²SCAN", "starting_structure": "a calculated one from the Alexandria database"}, "ground_state": {"method": "r²SCAN", "program": "our DFT code", "energy_above_hull_meV_per_atom": 85, "magnetic_order": "none"}, "notes_on_the_results": {"notes": ["Within 1.5 eV of the Fermi level the density of states, per eV and atom and averaged over about 0.1 eV, is highest (0.99) at +1.25 eV. Within 1.5 eV of the Fermi level it is lowest (0.27) at −0.30 eV."]}, "run_times": {"this_property": ["Our DFT code, r²SCAN single point with density of states (3 atoms, 1,053 k-points, 6,936-point k-mesh for the density of states): 25 s on 4 vCPUs (AMD EPYC)."]}}